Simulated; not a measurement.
{"formula": "CaFe4Ga8", "space_group": "I4/mmm", "property": "electric field gradients and quadrupole couplings", "method": {"name": "r²SCAN", "program": "dft", "known_error": "In our tests on 74 crystals, none a known magnet or with a U, 83 quadrupole couplings lay typically 10% from the measured ones, but small ones can be far off, and in four salts with nearly degenerate d orbitals Fe's Mössbauer splittings were mostly 1.6 to 3 times too large."}, "notes": ["The gradients are for atoms at rest. Vzz is the tensor's principal value of largest size. A coupling is the size of eQVzz/h, for the isotope's tabulated quadrupole moment Q (Stone, IAEA, INDC(NDS)-0833, 2021). A site's number counts its element's sites in the structure's order.", "The gradients are those of the magnetic state, whose order, uneven filling of the orbitals or slight distortion can give a site a gradient or an asymmetry that the structure's symmetry forbids. Where it makes a site's atoms differ, the largest is given. An NQR line leaves out the hyperfine field of that order, which would split it.", "The remaining notes are on the crystal's structure and ground state.", "r²SCAN puts the magnetic metals Cr, Fe and Co too low in energy beside many of their compounds, so one that has been made can seem unstable, most of all where that element is among its competing phases.", "r²SCAN can give a metal moments that are too large, or that the real one lacks, and can choose the wrong order."], "caution": "Some of these results are doubtful; see the notes after them.", "values": {"sites": {"Ca": {"Vzz_1e21_V_per_m2": 2.35, "asymmetry": 0.0, "isotope": "43Ca", "quadrupole_coupling_size_MHz": 2.32, "highest_NQR_line_MHz": 0.497}, "Fe": {"Vzz_1e21_V_per_m2": -3.36, "asymmetry": 0.3}, "Ga1": {"Vzz_1e21_V_per_m2": -7.82, "asymmetry": 0.02, "Vzz_axis": "at right angles to c", "isotope": "69Ga", "quadrupole_coupling_size_MHz": 32.3, "highest_NQR_line_MHz": 16.2}, "Ga2": {"Vzz_1e21_V_per_m2": 9.28, "asymmetry": 0.68, "Vzz_axis": "at right angles to c", "isotope": "69Ga", "quadrupole_coupling_size_MHz": 38.4, "highest_NQR_line_MHz": 20.6}}}, "structure": {"cell": {"a": 8.768, "c": 5.072}, "sites": [["Ca", "2a", 0, 0, 0], ["Fe", "8f", 0.25, 0.25, 0.25], ["Ga", "8i", 0.3333, 0, 0], ["Ga", "8j", 0.2701, 0.5, 0]], "relaxed_in": "r²SCAN", "starting_structure": "a calculated one from the Alexandria database"}, "ground_state": {"method": "r²SCAN", "program": "dft", "energy_above_hull_meV_per_atom": 39, "magnetic_order": "ferromagnetic"}, "notes_on_the_results": {"notes": ["By Löwdin's projections, Ga1's p orbital along the axis of Vzz holds 0.88 electrons, and the two across it 0.69 each on average; Ga2's p orbital along the axis of Vzz holds 0.66 electrons, and the two across it 0.84 each on average. These counts move charge from anions to cations, so they compare only between sites with like neighbours, and to about 0.03 electron. In our tests an imbalance of under 0.2 electron followed the gradient poorly.", "At Ca and Fe, a coarser mesh of k-points may change the gradient by up to a quarter, or by 0.04 × 10²¹ V/m² where it is small."]}, "run_times": {"this_property": ["r²SCAN single point with electric field gradients, 2 runs (13 atoms, spin-polarised): 40 s (500 k-points) and 83 s (1,215 k-points) on 16 vCPUs (AMD EPYC).", "r²SCAN single point (13 atoms, 640 k-points, spin-polarised): 48 s on 16 vCPUs (AMD EPYC).", "Together these used 46 vCPU-minutes."]}}